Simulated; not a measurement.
{"formula": "CaNi2As2", "space_group": "P4/nmm", "property": "optical response and colour of a metal", "method": {"name": "r²SCAN", "program": "dft", "known_error": "In our tests on 21 metals, its reflectance near 633 nm missed the measured one by 4 percentage points in the median, but by 19 to 28 in copper, TiN and AuAl₂, and in an earlier test by 38 in VN."}, "notes": ["The spectrum is that of independent particles, without local fields or spin–orbit coupling. The free electrons' damping isn't calculated, but taken as 0.1 eV. The transitions between bands are smeared by 0.1 eV, and their lifetimes, which would smooth peaks and dips, are left out.", "A reflectance is a flat surface's at normal incidence, and the colour is that of its mirror reflection in daylight. They and ε are means over polarisations. The film is free-standing and has that mean ε, and the sunlight is AM1.5G. The sphere is far smaller than the wavelength, and a value for a range is a mean over photon energy. The dip is the lowest clear local minimum from 390 to 750 nm, and its place is only rough.", "The lowest plasmon is taken as the first energy at which ε₁ rises through zero with an ε₂ under 2, or under 5 if that zero is sharp. The strongest peak of energy loss can lie far higher. Over 8 eV ε₁ often grazes zero, so the plasmon can be many eV wide, and another zero could have counted. Its energy hasn't been tested against measurement."], "caution": "The crystal's structure or ground state is in some doubt; see the notes after the results.", "values": {"unscreened_plasma_energy_of_free_electrons_eV": 4.02, "least_unscreened_plasma_energy_over_polarisations_eV": 3.22, "polarisation_of_plasmon_and_onset": "across c", "lowest_plasmon_eV": 16.49, "interband_onset_eV": null, "reflectance_percent": {"450 nm": 29, "550 nm": 44, "633 nm": 56, "650 nm": 58}, "permittivity_at_633_nm": {"ε1": -5.2, "ε2": 9.0}, "dip_in_reflectance": {"wavelength_nm": 450, "reflectance_percent": 29}, "interband_ε2": {"0.5 eV": 64, "0.75 eV": 48, "1 eV": 33, "1.25 eV": 23, "1.5 eV": 13, "2 eV": 8.4, "3 eV": 7.5, "5 eV": 8.1}, "plasmonic_quality_−ε1/ε2_at_633_nm": 0.58, "colour_CIELAB": {"L*": 73, "a*": 3, "b*": 18, "C*": 19}, "sunlight_absorbed_by_an_opaque_piece_percent": 42, "daylight_through_a_10_nm_film_percent": 47, "width_of_hyperbolic_range_eV": 0.0, "absorption_of_a_small_sphere_in_water_um2_per_um3": {"400 to 700 nm": 26, "700 to 1350 nm": 6.6}, "mean_interband_ε2_from_800_to_2500_nm": 34}, "measured": ["Measured on Ca(NiAs)2 (I4/mmm): plasma energy 4.34 eV (single crystal, in the basal plane, 300 K, ab-plane reflectance)."], "structure": {"origin_choice": 2, "cell": {"a": 4.125, "c": 9.511}, "sites": [["Ca", "2c", 0.25, 0.25, 0.2478], ["Ni", "2a", 0.75, 0.25, 0], ["Ni", "2c", 0.25, 0.25, 0.6221], ["As", "2b", 0.75, 0.25, 0.5], ["As", "2c", 0.25, 0.25, 0.8693]], "relaxed_in": "r²SCAN", "starting_structure": "a calculated one from the Alexandria database"}, "ground_state": {"method": "r²SCAN", "program": "dft", "energy_above_hull_meV_per_atom": 9, "magnetic_order": "none"}, "notes_on_the_results": {"notes": ["The free electrons' plasma energy is 4.02 eV (4.4 across c and 3.2 along c). The plasmon is given for light polarised across c, where the crystal conducts best. That polarisation's ε₁ first rises through zero at 2.54 eV, but with an ε₂ of 7.1 that is too damped to count as a plasmon. The lowest zero that is sharp, or has little loss, is the plasmon at 16.49 eV.", "Up to 8 eV, the mean ε₂ of the transitions between bands has local peaks of 10 at 4.4 eV and 10 at 6.8 eV. For light polarised across c, the ε₂ of the transitions between bands is already over 1 at 0.3 eV, the lowest energy that is looked at, so no onset is given. A clear window, in which it stays under 1 just above the plasmon, is looked for only where the plasmon lies under 5 eV.", "At 633 nm, depending on the polarisation, it reflects 57% across c and 54% along c, a contrast of 3 points.", "Between 0.5 and 5 eV, a small sphere of it in water absorbs with its most prominent peak at 2.44 eV, where its cross-section for each volume is 34 μm² per μm³ and ε is −0.68 + 5.4i for the polarisation that absorbs most. By 5 eV that cross-section has risen further, to 58. The sphere's plasmon needs ε₁ near −3.5 and a small ε₂.", "From 4.64 eV to 4.99 eV, ε₁ is negative for one polarisation and positive for another, and that is the widest of several such stretches. But to count as hyperbolic it has to be larger in size than ε₂ in both, and no such range is 0.05 eV wide. Within that stretch it comes nearest at 4.89 eV, where ε is −0.68 + 8.4i across c and 0.83 + 9.3i along c.", "The remaining notes are on the crystal's structure and ground state.", "The crystal lies 9 meV per atom above another structure of this formula, one from the Materials Project in space group I4/mmm."]}, "run_times": {"this_property": ["r²SCAN single point with independent-particle optics (10 atoms, 384 k-points, 192-point k-mesh for the optics, 157 bands, k·p interpolation between the k-points): 95 s on 4 vCPUs (AMD EPYC)."]}}